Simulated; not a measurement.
{"formula": "SrAuSb", "space_group": "P6_3/mmc", "property": "Mössbauer parameters", "of": {"nucleus": "197Au"}, "method": {"name": "r²SCAN+rVV10", "program": "dft", "known_error": "Those of linear gold(I) were 11 to 38% too small, and those of square-planar gold(III) up to 1.9 mm/s off, most of all where the measured one is near zero."}, "notes": ["Spin–orbit coupling is left out, which can move the gradients at and beside Au and Sb. In our tests it moved some heavy elements' by next to nothing, and Bi's in Bi₂Se₃ by over half.", "The line was fitted to shifts from −1.47 to +2.45 mm/s, so one outside that range may be further off."], "caution": "The crystal's structure or ground state is in some doubt; see the notes after the results.", "values": {"sites": {"Au": {"isomer_shift_mm_per_s": null, "quadrupole_splitting_mm_per_s": 4.22, "Vzz_1e21_V_per_m2": 39.8, "asymmetry": 0, "Vzz_axis": "along c"}}}, "structure": {"cell": {"a": 4.7, "c": 8.681}, "sites": [["Sr", "2a", 0, 0, 0], ["Au", "2c", "1/3", "2/3", 0.25], ["Sb", "2d", "1/3", "2/3", 0.75]], "relaxed_in": "r²SCAN+rVV10", "starting_structure": "a calculated one from the Open Quantum Materials Database"}, "ground_state": {"method": "r²SCAN+rVV10", "program": "dft", "energy_above_hull_meV_per_atom": 0, "magnetic_order": "none"}, "notes_on_the_results": {"notes": ["The parameters are for atoms at rest. Velocities are for the γ ray of 77.3 keV. The splitting has the sign of eQVzz, for the ground level's tabulated quadrupole moment Q of +547 mb (Stone, IAEA, INDC(NDS)-0833, 2021).", "At Au the isomer shift comes out as +2.97 mm/s.", "By Löwdin's projections in the DFT code, Au's d orbitals hold 9.69 electrons, and dxy + dx²−y² − (dxz + dyz)/2 − dz² is −0.06, with z along the axis of Vzz. These counts move charge from anions to cations, so they compare only between sites with like neighbours, and to about 0.03 electron. A positive imbalance makes Vzz more positive, but uneven p orbitals, which aren't counted, often outweigh it.", "The isomer shift is against a source in Pt, from the density at the nucleus by a straight line that is fitted to the measured shifts of 12 sites. It misses those by nearly a fifth of their range, so the shift isn't given as a value.", "The remaining notes are on the crystal's structure and ground state.", "Learned potentials relaxed some other structures of this formula and put them higher, and DFT didn't calculate them, so one may still be lower."]}, "run_times": {"this_property": ["r²SCAN+rVV10 single point with electric field gradients (6 atoms, 3,000 k-points): 83 s on 4 vCPUs (Intel Xeon).", "r²SCAN+rVV10 single point with electric field gradients on a coarser k-mesh as a check (6 atoms, 1,568 k-points): 38 s on 4 vCPUs (Intel Xeon).", "r²SCAN+rVV10 single point (6 atoms, 726 k-points): 18 s on 4 vCPUs (AMD EPYC).", "Together these used 9.3 vCPU-minutes."]}}